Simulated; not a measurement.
{"formula": "Ca2CoNi3As4", "space_group": "P-4m2", "property": "Bader charges", "method": {"name": "r²SCAN, with Bader's analysis of the density", "program": "our DFT code", "known_error": "In our tests on over 100 crystals, our DFT code's and VASP's mean charges of an element differed by 0.01 e in the median, and by about 0.3 e at most, in perchlorates, where our DFT code's match a calculation with all the electrons."}, "notes": ["Sites are numbered by element in the order of the structure's list, and are given only where an element's atoms differ by 0.05 e or more.", "A Bader charge is not an oxidation state: in a salt it's usually smaller, and in an alloy it also counts how the atoms share the space.", "Our own script averages the atoms' charges, and gives any maximum of the density on a bond between two like atoms of a non-metal or metalloid to those atoms.", "Electrons between the atoms, as in an electride, count as an atom's unless the density has a maximum there.", "The remaining notes are on the crystal's structure and ground state.", "r²SCAN puts the magnetic metals Cr, Fe and Co too low in energy beside many of their compounds, so one that has been made can seem unstable, most of all where that element is among its competing phases.", "r²SCAN can give a metal moments that are too large, or that the real one lacks, and can choose the wrong order."], "caution": "The crystal's structure or ground state is in some doubt; see the notes after the results.", "structure": {"cell": {"a": 4.104, "c": 9.62}, "sites": [["Ca", "2g", 0, 0.5, 0.2495], ["Co", "1a", 0, 0, 0], ["Ni", "1b", 0.5, 0.5, 0], ["Ni", "2g", 0, 0.5, 0.6218], ["As", "1c", 0.5, 0.5, 0.5], ["As", "1d", 0, 0, 0.5], ["As", "2g", 0, 0.5, 0.8676]], "relaxed_in": "r²SCAN", "starting_structure": "a calculated one from the Alexandria database"}, "values": {"mean_charges_e": {"Ca": 1.41, "Co": 0.12, "Ni": -0.15, "As": -0.62}, "charges_of_unlike_sites_e": {"Ni1": -0.06, "Ni2": -0.19, "As1": -0.41, "As2": -0.41, "As3": -0.84}, "mean_basin_volumes_Å3": {"Ca": 12.9, "Co": 13.7, "Ni": 13.8, "As": 20.3}}, "ground_state": {"method": "r²SCAN", "program": "our DFT code", "energy_above_hull_meV_per_atom": 12, "magnetic_order": "ferromagnetic", "kind_of_order_is_decided_in_this_method": false}, "notes_on_the_results": {"notes": ["The remaining notes are on the crystal's structure and ground state.", "The magnetic order is undecided, since the lowest states are too close to rank with confidence."]}, "run_times": {"this_property": ["Our DFT code, r²SCAN single point with Bader charges (10 atoms, 576 k-points, spin-polarised): 54 s on 16 vCPUs (AMD EPYC)."]}}